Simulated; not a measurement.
{"formula": "Zr3Zn5", "space_group": "Amm2", "property": "electric field gradients and quadrupole couplings", "method": {"name": "r²SCAN", "program": "dft", "known_error": "In our tests on 74 crystals, 83 quadrupole couplings of various elements lay typically 10% from the measured ones, and within 25% four times in five, though small ones can be far off."}, "notes": ["The gradients are for atoms at rest. Vzz is the tensor's principal value of largest size. A coupling is the size of eQVzz/h, for the isotope's tabulated quadrupole moment Q (Stone, IAEA, INDC(NDS)-0833, 2021). A site's number counts its element's sites in the structure's order."], "caution": "Some of these results are doubtful; see the notes after them.", "structure": {"cell": {"a": 4.309, "b": 11.18, "c": 5.805}, "sites": [["Zr", "2a", 0, 0, 0], ["Zr", "4e", 0.5, 0.1393, 0.2929], ["Zn", "2a", 0, 0, 0.4926], ["Zn", "4d", 0, 0.2299, 0.5929], ["Zn", "4e", 0.5, 0.1138, 0.7708]], "relaxed_in": "r²SCAN", "starting_structure": "a calculated one from the Alexandria database"}, "values": {"sites": {"Zr1": {"Vzz_1e21_V_per_m2": 5.94, "asymmetry": 0.93, "isotope": "91Zr", "quadrupole_coupling_size_MHz": 25.3, "highest_NQR_line_MHz": 6.76}, "Zr2": {"Vzz_1e21_V_per_m2": -2.04, "asymmetry": 0.24, "isotope": "91Zr", "quadrupole_coupling_size_MHz": 8.69, "highest_NQR_line_MHz": 2.58}, "Zn1": {"Vzz_1e21_V_per_m2": 1.88, "asymmetry": 0.64, "Vzz_axis": "along b", "isotope": "67Zn", "quadrupole_coupling_size_MHz": 5.56, "highest_NQR_line_MHz": 1.56}, "Zn2": {"Vzz_1e21_V_per_m2": 4.92, "asymmetry": 0.19, "Vzz_axis": "towards a neighbouring Zn", "isotope": "67Zn", "quadrupole_coupling_size_MHz": 14.5, "highest_NQR_line_MHz": 4.33}, "Zn3": {"Vzz_1e21_V_per_m2": -4.35, "asymmetry": 0.03, "Vzz_axis": "at 53° to its shortest bond (to Zn)", "isotope": "67Zn", "quadrupole_coupling_size_MHz": 12.8, "highest_NQR_line_MHz": 3.85}}}, "ground_state": {"method": "r²SCAN", "program": "dft", "energy_above_hull_meV_per_atom": 116, "magnetic_order": "none"}, "notes_on_the_results": {"notes": ["At Zr1 and Zr2, a coarser mesh of k-points may change the gradient by up to a quarter, or by 0.04 × 10²¹ V/m² where it is small.", "Where the asymmetry is near 1, Vzz's sign and axis say little.", "The remaining notes are on the crystal's structure and ground state.", "Another structure of this formula, one from Alexandria in space group Cmcm, lies 71 meV per atom below the crystal."]}, "run_times": {"this_property": ["r²SCAN single point with electric field gradients, 2 runs (8 atoms): 23 s (1,280 k-points) and 50 s (2,800 k-points) on 16 vCPUs (Intel Xeon)."]}}